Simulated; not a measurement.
{"formula": "KFeCl4", "space_group": "Pnna", "property": "effective masses", "method": {"name": "r²SCAN+U+rVV10 without spin–orbit coupling or phonons, as the bare bands' conductivity masses, averaged over each edge's carriers at 300 K", "program": "The DFT code and BoltzTraP2 26.3.1"}, "notes": ["A carrier's mass is the harmonic mean over directions.", "The distance to the next band is the least at one k-point, among the states within 0.1 eV of the edge.", "The moments are held in their order, which a real crystal may have lost at 300 K. Another order, even of nearly the same energy, can halve or double a heavy mass.", "Values are capped at 50 mₑ. A heavier mass is only rough, and the interpolation's noise can make it far too light.", "These masses can depend strongly on the U, and with the same U two codes differed by a quarter in one of our tests. Real carriers in such a crystal may hop as small polarons, which are left out.", "Coordinates of k are in the reciprocal axes of the conventional cell.", "The remaining notes are on the crystal's structure and ground state.", "In our tests on five chlorides and bromides, the gap in r²SCAN with a U was up to 1.5 eV too narrow.", "r²SCAN+U+rVV10 can choose the wrong magnetic order, or give one to a crystal that really has none."], "caution": "Some of these results are doubtful; see the notes after them.", "values": {"electron_mass_mₑ": "over 50", "electron_masses_by_direction_mₑ": {"along b": "over 50", "along a": "over 50", "along c": "over 50"}, "electron_density_of_states_mass_mₑ": 32, "effective_density_of_conduction_states_at_300_K_per_cm3": 4.5e+21, "conduction_bottom_at": "Γ", "distance_to_the_next_conduction_band_of_its_spin_eV": 0.0, "hole_mass_mₑ": 13, "hole_masses_by_direction_mₑ": {"along b": 8.8, "along c": 16, "along a": 19}, "hole_density_of_states_mass_mₑ": 9.8, "effective_density_of_valence_states_at_300_K_per_cm3": 7.7e+20, "valence_top_at": "zone-boundary point k = (0.5, 0, 0)", "distance_to_the_next_valence_band_of_its_spin_eV": 0.0}, "structure": {"cell": {"a": 7.296, "b": 9.642, "c": 9.531}, "sites": [["K", "4d", 0.1787, 0.25, 0.25], ["Fe", "4c", 0.25, 0, 0.6838], ["Cl", "8e", 0.0086, 0.0455, 0.8165], ["Cl", "8e", 0.1674, 0.679, 0.9468]], "relaxed_in": "r²SCAN+U+rVV10 (U = 2.5 eV on Fe)", "starting_structure": "a calculated one from the Materials Cloud three-dimensional crystals database, as copied in the data set Massive Atomic Diversity"}, "ground_state": {"method": "r²SCAN+U+rVV10", "program": "dft", "energy_above_hull_meV_per_atom": 0, "magnetic_order": "antiferromagnetic"}, "notes_on_the_results": {"notes": ["Electrons, whose edge lies at Γ: 60 mₑ along b, 120 along a and 250 along c, with a harmonic mean of 100. Their density-of-states mass, with all bands and valleys, is 31.6 mₑ. At the edge's own wavevector, the next band of its spin lies 0.01 eV higher. Among the states within 0.1 eV of the edge, that vertical distance falls to zero.", "The remaining notes are on the crystal's structure and ground state.", "The crystal's relaxation began in space group P2_1/c with 24 atoms in the primitive cell, and ended within 0.03 Å of the higher symmetry of space group Pnna."], "on_the_method": {"known_error": "We have no test on magnets or on bands as narrow as its electrons' and holes', whose masses depend strongly on the functional and the U, and whose real carriers often hop as small polarons."}}, "run_times": {"this_property": ["r²SCAN+U+rVV10 single point with band energies, 6 runs (24 atoms, 54 k-points, spin-polarised): from 36 s (bands at 1 k-point) to 5.4 min (bands at 320 k-points) on 16 vCPUs (AMD EPYC), summing to 17 min.", "BoltzTraP2, band interpolation and Boltzmann transport (24 atoms, 44 bands, 283 irreducible k-points): 8 s on 4 vCPUs (Intel Xeon).", "Together these used 4.5 vCPU-hours."]}}